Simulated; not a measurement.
{"formula": "SrCuF5", "space_group": "C2/c", "property": "relaxed structure and formation energy", "method": {"name": "r²SCAN", "program": "dft", "known_error": "On oxides and halides in our tests, it missed measured formation enthalpies by 0.07 eV per atom and volumes by 1% on average. Its competing phases and elements may have used one too. Put on one zero, their energies agreed within 0.13 meV per atom in nine of ten, but about one magnetic run in fifty ended in another state."}, "notes": ["The hull is built from a list of measured and predicted phases of these elements, in the same method. Most of those were relaxed by a learned potential and then loosely by DFT, which in a few left the potential's cell as it was.", "In our tests the cohesive energies of 22 transition metals missed by 0.4 eV per atom on average, and a compound carries its elements' errors in proportion.", "A label such as F1 counts that element's sites, in the structure's order.", "The formation energy is relative to fcc Sr (ferromagnetic in r²SCAN, unlike the real metal; the moments lower that metal by about 8 meV per Sr atom), fcc Cu and F₂ molecules.", "Our list of phases has no other structure of this formula, so none was compared.", "Its gap is called direct or indirect in the zone of the magnetic cell, which is twice as large as the crystal's primitive cell and folds its bands.", "r²SCAN can choose the wrong magnetic order, or give one to a crystal that really has none."], "caution": "Some of these results are doubtful; see the notes after them.", "structure": {"cell": {"a": 9.237, "b": 6.624, "c": 7.688, "beta": 114.76}, "sites": [["Sr", "4e", 0, 0.4523, 0.25], ["Cu", "4a", 0, 0, 0], ["F", "4e", 0, 0.0559, 0.25], ["F", "8f", 0.0195, 0.2809, -0.0226], ["F", "8f", 0.2183, 0.0291, 0.6127]], "relaxed_in": "r²SCAN", "before_relaxation": {"source": "a calculated one from the Alexandria database", "space_group": "C2/c", "cell": {"a": 8.952, "b": 5.928, "c": 8.33, "beta": 114.73}, "sites": [["Sr", "4e", 0, 0.4775, 0.25], ["Cu", "4a", 0, 0, 0], ["F", "4e", 0, 0.0416, 0.25], ["F", "8f", 0.0857, 0.2955, 0.0227], ["F", "8f", 0.2051, 0.1239, 0.6132]]}}, "values": {"formation_energy_eV_per_atom": -2.755, "energy_above_hull_meV_per_atom": 12, "cohesive_energy_eV_per_atom": 4.2, "band_gap_eV": 1.31, "gap_is_direct": false, "least_direct_gap_eV": 1.37, "density_g_per_cm3": 3.83, "volume_Å3_per_atom": 15.26, "magnetic_order": "antiferromagnetic", "kind_of_order_is_decided_in_this_method": true, "net_moment_μB_per_formula_unit": 0.0, "dimensions_of_bonding": 3, "is_polar": false, "nearest_neighbours_Å": {"Cu–F": 1.84, "Sr–F": 2.37}, "neighbours": {"Sr": "7 F at 2.37 to 2.63 Å [distorted SrF₇ pentagonal bipyramid]", "Cu": "6 F (2 at 1.84, 2 at 1.88 and 2 at 1.96 Å) [CuF₆ octahedron, angles 87 to 93°]", "F1": "2 Cu at 1.96 Å (158° apart) and 1 Sr at 2.63 Å", "F2": "1 Cu at 1.88 Å and 2 Sr at 2.44 and 2.46 Å", "F3": "1 Cu at 1.84 Å and 1 Sr at 2.37 Å"}, "shortest_distances_of_other_pairs_Å": {"Sr–Cu": 3.56, "Cu–Cu": 3.84, "Sr–Sr": 3.9}, "lowest_mixture_of_other_formulas": [{"formula": "CuF3", "space_group": "R-3c", "share_of_atoms": 0.571, "formation_energy_eV_per_atom": -1.662, "structure_is_from": "our own calculations"}, {"formula": "SrF2", "space_group": "Fm-3m", "share_of_atoms": 0.429, "formation_energy_eV_per_atom": -4.24, "structure_is_from": "the Materials Project"}], "energy_above_that_mixture_meV_per_atom": 12}, "notes_on_the_results": {"notes": ["DFT reaches this structure both by itself and after a learned potential has taken the relaxation's first steps. No distortion of lower symmetry was looked for, except any that an order of spins or orbitals brings, so the crystal may be unstable against one.", "The crystal's relaxation moved far from the starting structure.", "Through its 7 F, Sr shares edges with 2 Sr and 2 Cu, and corners with 4 Cu. Through its 6 F, Cu shares edges with 2 Sr, and corners with 4 Sr and 2 Cu (Cu–F–Cu 158°).", "The relaxed crystal is itself among the listed phases, one built by analogy with a form of CuMgF₅.", "Against the structure on which the magnetic orders were first compared, the lowest one's relaxation strains the crystal by up to 19.6% and shifts atoms by up to 0.75 Å.", "Without a U, the gap in r²SCAN of a compound with moments on an open d shell can be several times too narrow."]}, "run_times": {"relaxation_and_ground_state": ["The learned potential PET-MAD, first guess at the structure, which DFT may not use (14 atoms): 24 s on 4 vCPUs (Intel Xeon).", "r²SCAN single point, 4 runs (14 atoms): from 13 s (100 k-points, light settings) to 29 s (48 k-points, spin-polarised) on 4 vCPUs (AMD EPYC), summing to 76 s.", "r²SCAN single point, 46 runs (spin-polarised): from 7 s (14 atoms, 144 k-points, light settings) to 46 s (28 atoms, 112 k-points) on 16 vCPUs (AMD EPYC), summing to 13 min.", "r²SCAN relaxation, 14 runs: from 9 s (14 atoms, 48 k-points, spin-polarised, 2 steps) to 2.7 min (28 atoms, 120 k-points, spin-polarised, 14 steps) on 16 vCPUs (AMD EPYC), summing to 10 min.", "r²SCAN single point, 2 runs (28 atoms, spin-polarised, light settings): 56 s (72 k-points) and 81 s (96 k-points) on 16 vCPUs (AMD EPYC).", "r²SCAN single point with band energies, 3 runs (28 atoms, 100 k-points, spin-polarised): from 30 s (bands at 34 k-points) to 43 s (bands at 55 k-points) on 16 vCPUs (AMD EPYC), summing to 1.9 min.", "Together these used 7.4 vCPU-hours."]}}